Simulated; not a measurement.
{"formula": "NbI5", "space_group": "P-1", "property": "the gap in a hybrid whose exact exchange follows the crystal's screening at every distance", "method": {"name": "a range-separated dielectric-dependent hybrid, starting from the crystal as relaxed in r²SCAN+rVV10", "program": "dft", "run_in": "DD-RSH-CAM with spin–orbit coupling", "in_general": "DD-RSH-CAM (Chen et al., 2018, Phys. Rev. Materials 2, 073803) has full exact exchange at short range, and at long range a share 1/ε∞, by r²SCAN. Elements beyond Ni bring spin–orbit coupling, except beside some lanthanides. Zero-point motion is omitted. On 37 semiconductors without O or Cu, at measured cells, its mean error was 0.16 eV, and plain HSE06's 0.22. Many oxides' gaps are 0.5 to 1 eV too wide. The DFT code gives the permittivity, the screening and the levels. Our own scripts fit the range, and find the band edges, taking levels between the k-mesh's points from a like hybrid of shorter range.", "caveats": ["Where a band edge is made of d levels whose shell isn't full, DD-RSH-CAM's gap can be far too wide: by 1 to 3 eV in the monoxides from MnO to NiO (Liu et al., 2020, J. Phys.: Condens. Matter 32, 015502). In our tests it is 0.7 eV too wide in TiO₂, whose shell is empty, and in LiCoO₂, whose cobalt has no moment, it is 6.5 eV where HSE06 gives 4.2."]}, "notes": ["Where a band edge is made of d levels whose shell isn't full, DD-RSH-CAM's gap can be far too wide: by 1 to 3 eV in the monoxides from MnO to NiO (Liu et al., 2020, J. Phys.: Condens. Matter 32, 015502). In our tests it is 0.7 eV too wide in TiO₂, whose shell is empty, and in LiCoO₂, whose cobalt has no moment, it is 6.5 eV where HSE06 gives 4.2."], "values": {"band_gap_by_DD-RSH-CAM_in_eV": 1.24, "excess_of_the_least_direct_gap_over_the_band_gap_by_DD-RSH-CAM_in_eV": 0.12, "electronic_permittivity_by_r²SCAN": 8.27, "inverse_range_of_the_screening_in_Å⁻¹": 1.14}, "structure": {"cell": {"a": 7.031, "b": 7.623, "c": 10.353, "alpha": 108.98, "beta": 90.95, "gamma": 116.28}, "sites": [["Nb", "2i", 0.1069, 0.2231, 0.2236], ["I", "2i", 0.0759, 0.8129, 0.558], ["I", "2i", 0.1272, 0.6113, 0.85], ["I", "2i", 0.2479, 0.1897, 0.9542], ["I", "2i", 0.3167, 0.0052, 0.2507], ["I", "2i", 0.4606, 0.592, 0.3369]], "relaxed_in": "r²SCAN+rVV10", "starting_structure": "a measured one from the Crystallography Open Database"}, "notes_on_the_results": {"notes": ["The DFT code calculated the crystal as relaxed in r²SCAN+rVV10, with no atom moved, and made its orbitals self-consistent in the dielectric-dependent hybrid DD-RSH-CAM. Here its share of exact exchange falls from 100% at short range to 12.1% at long range, and the rest is PBE's. The share is half way down when two electrons are 0.42 Å apart.", "The share at long range is the inverse of the electronic permittivity, which by perturbation theory in r²SCAN is 8.27, the mean of the principal values 7.66, 7.87 and 9.29.", "The inverse range, μ = 1.14 Å⁻¹, is fitted to the screening, as calculated at 1940 wavevectors in the random-phase approximation on r²SCAN's bands.", "Band gap in DD-RSH-CAM, with spin–orbit coupling: 1.24 eV, indirect, from Γ to a point near k = (0.33, 0.14, −0.34). The least direct gap is 1.36 eV, at Γ. Without the coupling the band gap is 1.55 eV. The change that the coupling makes was found on a coarser k-mesh. Here k is in the reciprocal axes of the conventional cell."]}, "run_times": {"this_calculation": ["r²SCAN DFPT permittivity and Born charges with their ground state (12 atoms, 60 k-points, 60-point k-mesh for the density and further k-points of its own for the field's response): 3.1 min on 16 vCPUs (Intel Xeon).", "RPA@r²SCAN dielectric matrix at one q-point with its ground state (12 atoms, 2 k-points, 1,927 empty bands, 150 eV screening cutoff): 45 s on 16 vCPUs (AMD EPYC).", "DD-RSH-CAM single point (12 atoms, 40 k-points): 3.0 min on 32 vCPUs (AMD EPYC).", "DD-RSH-CAM single point (12 atoms, 12 k-points): 4.0 min on 16 vCPUs (AMD EPYC).", "DD-RSH-CAM's screened stand-in single point with band energies (12 atoms, 40 k-points, bands at 8 k-points): 5.8 min on 32 vCPUs (AMD EPYC).", "DD-RSH-CAM's screened stand-in single point with band energies (12 atoms, 12 k-points, bands at 10 k-points): 3.3 min on 16 vCPUs (AMD EPYC).", "r²SCAN+SOC single point with band energies (12 atoms, 32 k-points, with a search for the band edges over many further k-points): 21 s on 16 vCPUs (AMD EPYC).", "DD-RSH-CAM+SOC single point (12 atoms, 12 k-points): 39 min on 16 vCPUs (AMD EPYC).", "DD-RSH-CAM's screened stand-in+SOC single point with band energies (12 atoms, 12 k-points, bands at 2 k-points): 17 min on 32 vCPUs (Intel Xeon).", "Together these used 27 vCPU-hours."]}}